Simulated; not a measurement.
{"formula": "CsSb", "space_group": "P2_12_12_1", "property": "Bader charges", "method": {"name": "r²SCAN+rVV10, with Bader's analysis of the density", "program": "our DFT code", "known_error": "In our tests on over 100 crystals, our DFT code's and VASP's mean charges of an element differed by 0.01 e in the median, and by about 0.3 e at most, in perchlorates, where our DFT code's match a calculation with all the electrons."}, "notes": ["A Bader charge is not an oxidation state: in a salt it's usually smaller, and in an alloy it also counts how the atoms share the space.", "Our own script averages the atoms' charges, and gives any maximum of the density on a bond between two like atoms of a non-metal or metalloid to those atoms.", "The values leave out spin–orbit coupling.", "The remaining notes are on the crystal's structure and ground state.", "Without spin–orbit coupling, a narrow gap in r²SCAN+rVV10 of a compound of Sb, Te, Hg or Tl can be too wide as well as too narrow."], "structure": {"cell": {"a": 7.356, "b": 7.591, "c": 13.254}, "sites": [["Cs", "4a", 0.0921, 0.106, 0.4154], ["Cs", "4a", 0.1757, 0.3264, 0.7782], ["Sb", "4a", 0.091, 0.564, 0.528], ["Sb", "4a", 0.1783, 0.1744, 0.1159]], "relaxed_in": "r²SCAN+rVV10", "starting_structure": "a measured one from the Crystallography Open Database"}, "values": {"mean_charges_e": {"Cs": 0.71, "Sb": -0.71}, "mean_basin_volumes_Å3": {"Cs": 42.3, "Sb": 49.5}}, "ground_state": {"method": "r²SCAN+rVV10", "program": "our DFT code", "energy_above_hull_meV_per_atom": 0, "magnetic_order": "none"}, "run_times": {"this_property": ["Our DFT code, r²SCAN+rVV10 single point with Bader charges (16 atoms, 75 k-points): 25 s on 16 vCPUs (AMD EPYC)."]}}